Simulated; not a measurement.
{"material": "amorphous Sb₂₂Ge₁₂S₄₄.₂Se₂₁.₈", "family": "chalcogenide glasses", "design": {"Ge": 12, "As": 0, "Sb": 22, "Si": 0, "Ga": 0, "chalcogens": {"S": 67, "Se": 33}}, "nominal_atomic_percent": {"Sb": 22, "Ge": 12, "S": 44.22, "Se": 21.78}, "method": "Two learned potentials were used, both NEPs fitted to r²SCAN-D3. The second is the first, fitted further with 1,739 structures of Sb with S, Se or Te. The first cooled 16 melts of about 400 atoms from 1400 K at 0.5 K/ps in LAMMPS. The second cooled 16 melts of about 400 atoms from 1400 K at 0.5 K/ps in LAMMPS. The melts were cooled under 0.1 GPa, which was then released. The density and the number density are the first potential's, at 300 K, over the 16 of its glasses that stayed amorphous. The neighbours are the second's, at 300 K, over the 16 of its own that stayed amorphous, and its density is given apart, as that hasn't been compared with measurements. The mean coordination counts an atom's neighbours, which lie within 1.18 times the sum of the covalent radii. The neighbours are counted in the same way. The rest are means over small cells of about 82 atoms, which the second potential quenched faster, at its own density. r²SCAN-D3 in the DFT code relaxed the atoms without spin, with the volume held, and HSE06 was run on the result. A gap lies between a cell's highest filled and lowest empty levels at Γ. The gap without tail states leaves about four orbitals per hundred atoms out of each band. The formation energy is from the elements' crystals, with no correction. The quench is many orders of magnitude faster than any real melt's, and the glass has no hydrogen or pores, so a deposited film may be denser or lighter. This composition may crystallise or unmix when it is really melted. The potentials' structures are approximate, which can leave the gaps a little too narrow, and the second's haven't been compared with measurements.", "check_against_measurements": {"summary": "This method's density was compared with 44 bulk chalcogenide glasses. It was 5% low on average and 12% low at worst, and a change between any two was off by 4.4% (root mean square). Between like glasses of one series it did no better than keeping the volume of an atom constant. The error follows the composition, for a reason that is unchecked. Ge–As–Se glasses with at most 25% Ge and at least 60% Se were 6 to 10% too light and GeS₂ 12%, while selenides with 33 to 40% Ge were within 2%, glasses with Ga within about 3%, and tellurides 0 to 5% too light. The number density is the same quantity over the known mean mass, so it has the same errors. No deposited film was compared, and nor was any gap, formation energy or coordination number.", "properties": {"density": {"bar": "met", "least_change_taken_as_resolved": "13%"}, "number density": {"bar": "met", "least_change_taken_as_resolved": "13%"}}}, "density_g_per_cm3": {"mean": 3.855, "standard_error": 0.008}, "atoms_per_nm3": {"mean": 34.709, "standard_error": 0.068}, "mean_coordination": {"mean": 2.489, "standard_error": 0.003}, "formation_energy_ev_per_atom": {"mean": -0.209, "standard_error": 0.002}, "r2scan_gap_ev": null, "r2scan_gap_without_tail_states_ev": {"mean": 2.106, "standard_error": 0.035}, "hse06_gap_ev": null, "hse06_gap_without_tail_states_ev": {"mean": 2.656, "standard_error": 0.034}, "each_glass_density_g_per_cm3": [3.892, 3.866, 3.866, 3.828, 3.825, 3.825, 3.886, 3.832, 3.872, 3.894, 3.882, 3.865, 3.807, 3.885, 3.816, 3.833], "neighbours": {"Ge": {"Ge": {"number": 0.008, "distance_angstrom": 2.792}, "Sb": {"number": 0.005, "distance_angstrom": 3.017}, "S": {"number": 3.027, "distance_angstrom": 2.242}, "Se": {"number": 0.971, "distance_angstrom": 2.38}}, "Sb": {"Ge": {"number": 0.003, "distance_angstrom": 3.017}, "Sb": {"number": 0.003, "distance_angstrom": 3.064}, "S": {"number": 2.028, "distance_angstrom": 2.497}, "Se": {"number": 1.044, "distance_angstrom": 2.655}}, "S": {"Ge": {"number": 0.822, "distance_angstrom": 2.242}, "Sb": {"number": 1.009, "distance_angstrom": 2.497}, "S": {"number": 0.065, "distance_angstrom": 2.054}, "Se": {"number": 0.103, "distance_angstrom": 2.229}}, "Se": {"Ge": {"number": 0.536, "distance_angstrom": 2.38}, "Sb": {"number": 1.055, "distance_angstrom": 2.655}, "S": {"number": 0.209, "distance_angstrom": 2.229}, "Se": {"number": 0.248, "distance_angstrom": 2.365}}}, "small_cells": {"asked": 6, "relaxed": 6, "with_hse06": 6, "whose_relaxation_ended_early": 0, "with_crystalline_order": 0}, "second_potentials_density_g_per_cm3": {"mean": 3.727, "standard_error": 0.011}, "notes_on_the_results": {"why_null": "Values of r2scan_gap_ev and hse06_gap_ev that aren't known to be sound are left out."}, "run_times": ["the first learned potential's quench at 0.5 K/ps in LAMMPS, 4 melts to a run, 4 runs (400 atoms): 6,940 to 8,044 s each on 4 vCPUs (AMD EPYC).", "the second learned potential's quench at 0.5 K/ps in LAMMPS, 16 melts to a run: 8,732 s on 16 vCPUs (AMD EPYC).", "the second learned potential's quench of small cells in LAMMPS, 6 cells to a run: 137 s on 8 vCPUs (AMD EPYC).", "r²SCAN-D3 relaxation of the atoms in the DFT code, 6 cells to a run: 242 s on 16 vCPUs (AMD EPYC).", "HSE06 single point, 6 cells to a run: 238 s on 16 vCPUs (Intel Xeon).", "r²SCAN-D3 single point, 6 cells to a run: 70 s on 16 vCPUs (AMD EPYC)."]}